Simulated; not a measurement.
{"formula": "CaLa2RuO6", "space_group": "P2_1/c", "property": "magnetic ordering temperature, exchange couplings and magnons", "method": {"name": "r²SCAN fit to collinear orders' energies, with a classical Monte Carlo", "program": "The DFT code and UppASD 6.0.2", "known_error": "On insulators in our tests, it came within a quarter of the measured ordering temperature for 8 of 17, and was mostly too high."}, "notes": ["The couplings are from the energies of collinear orders, with the relaxed crystal held. 17 runs were made, in cells of up to 40 atoms. The k-meshes have 36 to 72 points.", "The Curie–Weiss temperature is much rougher than an ordering temperature, and can have the wrong sign where couplings compete.", "A coupling's neighbours are the number of such pairs that an atom of its first site has, on average.", "With the same couplings, quantum spins S would have mean-field and Curie–Weiss temperatures (S + 1)/S times as large as these classical ones.", "The remaining notes are on the crystal's structure and ground state.", "r²SCAN can choose the wrong magnetic order, or give one to a crystal that really has none."], "caution": "The crystal's structure or ground state is in some doubt; see the notes after the results.", "structure": {"cell": {"a": 5.694, "b": 5.899, "c": 9.863, "beta": 124.31}, "sites": [["Ca", "2a", 0, 0, 0], ["La", "4e", 0.2669, 0.0605, 0.7516], ["Ru", "2d", 0.5, 0, 0.5], ["O", "4e", 0.1579, 0.0364, 0.2677], ["O", "4e", 0.2638, 0.6811, 0.0503], ["O", "4e", 0.3821, 0.2137, 0.0628]], "relaxed_in": "r²SCAN", "starting_structure": "a calculated one from the Alexandria database"}, "values": {"curie_temperature_K": 30, "mean_field_temperature_K": 40, "curie_weiss_temperature_K": 40, "model_keeps_the_order": true, "magnon_bandwidth_meV": 15, "spin_wave_stiffness_meV_Å2": 51, "exchange_stiffness_pJ_per_m": 0.3, "mean_spins_with_what_they_induce_μB": {"Ru": 2.0}, "chief_couplings": [{"pair": "Ru–Ru", "distance_Å": 5.69, "neighbours": 2, "J_meV": 0.21}, {"pair": "Ru–Ru", "distance_Å": 5.75, "neighbours": 4, "J_meV": 1.17}, {"pair": "Ru–Ru", "distance_Å": 5.81, "neighbours": 4, "J_meV": 0.39}, {"pair": "Ru–Ru", "distance_Å": 5.9, "neighbours": 2, "J_meV": 1.72}, {"pair": "Ru–Ru", "distance_Å": 8.15, "neighbours": 2, "J_meV": 0.06}, {"pair": "Ru–Ru", "distance_Å": 8.2, "neighbours": 2, "J_meV": 0.03}]}, "ground_state": {"method": "r²SCAN", "program": "dft", "energy_above_hull_meV_per_atom": 8, "magnetic_order": "ferromagnetic"}, "notes_on_the_results": {"notes": ["They are fitted to E = −Σ J e·e over pairs of unit vectors, so a positive J favours parallel spins. There are 6 couplings, out to 8.2 Å, which take in those of longer bonds. The fit misses the energies by 0.02 meV per spin, where those energies span 7.1 meV per spin.", "All of one atom's couplings add up to: Ru +10.2 meV.", "In the model this order is stable against every small turn, so no spiral, canting or other order lies lower.", "The magnons are from linear spin-wave theory without anisotropy. Their stiffness is the geometric mean of three principal values that run from 23 to 88 meV Å².", "The remaining notes are on the crystal's structure and ground state.", "Without a U, the gap in r²SCAN of a compound with moments on an open d shell can be several times too narrow.", "The ground state leaves out spin–orbit coupling, which is strong on Ru, and can change or remove the moments, and with them the order and any gap."]}, "run_times": {"this_property": ["r²SCAN single point, 17 runs (spin-polarised): from 17 s (20 atoms, 72 k-points) to 43 s (40 atoms, 36 k-points) on 16 vCPUs (AMD EPYC), summing to 8.2 min.", "UppASD, classical Heisenberg Monte Carlo temperature scan with the model's ground state and spin waves (2 spins and 16 couplings per cell, supercells of some thousands of spins): 18 s on 16 vCPUs (AMD EPYC).", "Together these used 2.3 vCPU-hours."]}}